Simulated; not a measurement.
{"step": "MoO2Cl2* + SiH3* → MoO2Cl* + SiH3Cl*", "face": "Mo₅Si₃(110)", "about": "Part of a network of reactions for the thermal atomic layer deposition of Mo5Si3 on itself. The slab was cut from the crystal at rev-vdW-DF2's lattice (a = 9.661, c = 4.905 Å), and is 6.8 Å thick, with its lowest 39% of atoms held and Si outermost. In rev-vdW-DF2 it had the lowest surface energy of 18 endings of 3 low-index faces that aren't polar, each in its smallest cell, at chemical potentials midway between those of the film's equilibria with its two neighbouring solids. In rev-vdW-DF2's tests of this slab with Cl, CO and an adatom, a finer k-mesh than the energies' moved an energy of adsorption by up to 0.01 eV (0.7%), a wider cell (where the site was the same) by 0.010 eV (0.5%), and more held layers by 0.11 eV (5.8%), where the percentages are of those energies' mean size.", "method": "Plane-wave PAW DFT in our DFT code. rev-vdW-DF2 made the structures and vibrations, from starts that learned potentials proposed, and r²SCAN+rVV10, optB88-vdW and RPBE are single points on those structures. optB88-vdW is close kin to rev-vdW-DF2, so their agreement shows little, and RPBE has no dispersion, so it binds large fragments too weakly. A star marks what is adsorbed. Each fragment is alone in its cell on a clean face, where a film that grows is crowded and rough. Energies are electronic, with no zero-point energy unless they say so. The slab is Mo30Si24, with its lowest 21 atoms held, in a cell of 1.01 nm² by 22.5 Å, with a dipole correction. Its k-mesh is 2×2 shifted for structures and 3×3 for energies, which are extrapolated from a Gaussian smearing of 0.2 eV. Each energy had a search for lower electronic states. rev-vdW-DF2's also tested for a magnet, and the other methods have spin only where it found one. Wavenumbers are with the slab held still, so by the reduced mass the stretch of a bond to one of its atoms is too low, by up to about half where that atom is much the lighter. Reactants and products are each at their lowest found, and apart, from runs that aren't among those timed here. For a metal complex that any cycle doses, a whole silane, H2, O2, O3 and N2O, that is only among the forms in which it lands from the gas. Atoms count as bonded within 1.22 times the sum of their covalent radii plus 0.1 Å, and hollows of different stacking aren't told apart.", "search": "The learned potential PET-MAD began 18 scans and 40 guesses with the bonds half made, and refined the lowest, which it also tried at 24 other places. Another learned potential climbed from 32 copies of the lowest tops. DFT tried 4 of the lowest paths, and a lower one may exist. Moves between sites and conformers are taken to be faster than the step. One calculator jumped between all these structures, which is the likely cause of any warning on its trajectory's energy.", "known_errors": ["Against 15 barriers of small molecules on Ru, Rh, Ir and NiAl, derived from measurements (three are those of functionals that match molecular beams, one of them RPBE), the mean absolute error was 0.41 eV (46% of the mean size) in rev-vdW-DF2, 0.50 (55%) in r²SCAN+rVV10, 0.35 (39%) in optB88-vdW and 0.16 (18%) in RPBE. On average rev-vdW-DF2 put the 7 from the gas 0.56 eV (77%) too low, the 5 splittings on the surface 0.29 eV (31%) too low and the 3 recombinations 0.28 eV (22%) too high. In rev-vdW-DF2, 29 differences between them of over 0.2 eV (0.87 on average) were 58% off, and 86% had the right sign. So rev-vdW-DF2 missed our pass mark (0.2 eV and 25%, with differences under 50% off and 85% right in sign). RPBE met it. Trends between faces are barely tested. No measured case had a halogen, a precursor or a large ligand, or was on Mo or a silicide.", "In all 26 whole reactions that were checked against tabulated enthalpies (of metal halides, carbonyls and RuO₄), all four methods put the way from the gaseous precursor to the film too far uphill, by a mean 1.6 to 1.9 eV a molecule (47% to 57% of the mean size). Their spread doesn't show this error, and how it's shared among the steps is unknown.", "A random 162 steps were searched again on PET-MAD alone, about three times as hard and from another seed. In rev-vdW-DF2 its top was over 0.1 eV lower (about 14% of a typical barrier) in 24, and that much higher in 11. Only 10 of the lower ones were converged saddles that lead to the products, and those were at most 0.5 eV lower.", "As a test of the program alone, VASP made r²SCAN+rVV10 single points on the same structures for 1099 steps of smaller fragments without spin. Its barriers differed from our DFT code's by a mean 0.004 eV (0.6% of their mean size), and by at most 0.03."], "outcome": "The top is a saddle that was converged on DFT's forces, with a negative curvature along its mode. DFT relaxations from its two sides gave the structures before and after it. Those could stop at 0.05 eV/Å, so either may be a shelf and no true minimum.", "top_above_the_reactants_eV": {"rev-vdW-DF2": 1.28, "r²SCAN+rVV10": 1.46, "optB88-vdW": 1.24, "RPBE": 1.17, "range": "0.29 eV, 23% of their mean size (0.22 eV without RPBE)"}, "reaction_energy_eV": {"rev-vdW-DF2": 0.08, "r²SCAN+rVV10": 0.08, "optB88-vdW": 0.12, "RPBE": -0.13, "range": "0.25 eV, 244% of their mean size (0.04 eV without RPBE)", "signs": "differ, but only by RPBE's"}, "rates": {"about": "By transition-state theory, at kT/h over the highest in free energy of the top and the two sides, with no tunnelling, diffusion or count of equivalent paths. Where two fragments meet, a constant is per site, and is to be multiplied by both coverages. The adsorbate's atoms vibrate harmonically on a rigid slab, with imaginary modes and those under 50 cm⁻¹ raised to that, which understates the entropy of what is loosely bound.", "°C": [200, 300, 400], "forward": {"rev-vdW-DF2_zero_point_change_to_the_top_eV": -0.06, "rev-vdW-DF2_prefactor_over_the_top_at_300_°C_per_s": "1.1e+13", "log10_rate_constant_per_s": {"rev-vdW-DF2": [0.0, 2.3, 3.9], "r²SCAN+rVV10": [-2.0, 0.7, 2.5], "optB88-vdW": [0.4, 2.6, 4.2], "RPBE": [1.1, 3.2, 4.7], "range": [3.1, 2.5, 2.2], "range_without_RPBE": [2.4, 1.9, 1.7]}}, "backward": {"rev-vdW-DF2_zero_point_change_to_the_top_eV": -0.02, "rev-vdW-DF2_prefactor_over_the_top_at_300_°C_per_s": "3.0e+12", "log10_rate_constant_per_s": {"rev-vdW-DF2": [-0.1, 2.1, 3.7], "r²SCAN+rVV10": [-2.1, 0.5, 2.3], "optB88-vdW": [0.7, 2.8, 4.3], "RPBE": [-1.3, 1.2, 2.9], "range": [2.8, 2.3, 2.0], "range_without_RPBE": [2.8, 2.3, 2.0]}}}, "in_rev-vdW-DF2": {"apart": {"MoO2Cl2*": "Mo to 3 Mo and 3 Si; Cl to 2 Mo (×2); O to 1 Si (×2)", "SiH3*": "Si to 2 Mo; H to 1 Mo", "MoO2Cl*": "Mo to 3 Mo and 3 Si; Cl to 2 Mo; O to 1 Si; O to 2 Mo", "SiH3Cl*": "Si to 2 Mo; H to 1 Mo (×2)"}, "along_the_path": {"before": {"eV_against_the_top_on_the_structures_mesh": -0.35, "parting_Mo1–Cl2_Å": 2.35, "forming_Cl2–Si6_Å": 3.65, "bonded": "Mo to 2 Mo and 2 Si; Cl to 1 Si; O to 1 Mo; O to 1 Si; Si to 2 Mo and 1 Si; H to 1 Mo (×2)"}, "top": {"eV_against_the_top_on_the_structures_mesh": 0.0, "parting_Mo1–Cl2_Å": 2.59, "forming_Cl2–Si6_Å": 2.56, "bonded": "Mo to 2 Mo and 2 Si; Cl to 1 Si; O to 1 Mo; O to 1 Si; Si to 2 Mo and 1 Si; H to 1 Mo (×2)"}, "after": {"eV_against_the_top_on_the_structures_mesh": -0.53, "parting_Mo1–Cl2_Å": 4.03, "forming_Cl2–Si6_Å": 2.09, "bonded": "Mo to 2 Mo and 2 Si; O to 1 Mo; O to 1 Si; Si to 2 Mo; H to 1 Mo; H to 1 Mo and 1 Si"}}, "at_the_top": {"bonds_to_the_slab_Å": {"Mo1–Mo(s)": [2.38, 2.93], "Mo1–Si(s)": [3.03, 3.12], "Cl3–Si(s)": [2.31], "O4–Mo(s)": [2.04], "O5–Si(s)": [1.69], "Si6–Mo(s)": [2.46, 2.62], "Si6–Si(s)": [2.73], "H7–Mo(s)": [1.83], "H8–Mo(s)": [1.74]}, "own_bonds_Å": {"Mo1–Cl2": 2.59, "Mo1–Cl3": 2.59, "Mo1–O4": 1.8, "Mo1–O5": 1.93, "Cl2–Si6": 2.56, "Si6–H7": 1.64, "Si6–H8": 1.89, "Si6–H9": 1.49}, "bader_charge_e": -2.07, "bader_charges_e": {"Mo1": 1.48, "Cl2": -0.62, "Cl3": -0.65, "O4": -0.93, "O5": -1.32, "Si6": 1.44, "H7": -0.55, "H8": -0.32, "H9": -0.59}, "work_function_eV": {"clean": 4.92, "with_it": 4.95}, "d_band_centre_of_the_bonded_atoms_when_clean_eV": -0.32, "largest_move_of_a_slab_atom_Å": 0.28, "wavenumbers_cm-1": "66i 92 98 111 115 138 147 172 180 206 221 265 293 298 425 442 504 528 541 577 605 719 785 1378 1478 1754 2144", "structure_Å": "Mo1 0.00 0.00 1.19; Cl2 -1.52 1.83 2.21; Cl3 2.09 1.07 2.28; O4 -1.54 -0.92 1.13; O5 1.10 -1.56 0.92; Si6 -3.74 2.55 1.14; H7 -3.37 4.14 0.98; H8 -5.61 2.63 0.85; H9 -4.09 2.64 2.59; Si(s) 1.31 -1.95 -0.71; Mo(s) 0.21 0.96 -0.98; Mo(s) -1.71 -1.13 -0.89; Si(s) 2.51 1.45 0.04; Si(s) -2.45 1.51 -1.03; Mo(s) -3.30 4.19 -0.85; Mo(s) -5.22 2.12 -0.77"}}, "run_times": ["a search for a fragment's poses with the learned potential PET-MAD (59 atoms): 683 s on 16 vCPUs (AMD EPYC).", "a search for a step's saddles with the learned potential PET-MAD (63 atoms): 2,129 s on 16 vCPUs (Intel Xeon).", "rev-vdW-DF2 search for a saddle and its ends in our DFT code, with the learned potential PET-MAD choosing the steps, 2 runs (63 atoms): 992 to 1,059 s each on 16 vCPUs (AMD EPYC, Intel Xeon).", "rev-vdW-DF2 relaxation of a slab in our DFT code (54 atoms): 20 s on 16 vCPUs (AMD EPYC).", "rev-vdW-DF2 single point on a slab in our DFT code, with a search for lower electronic states, 3 runs (54 to 63 atoms): 14 to 279 s each on 16 vCPUs (AMD EPYC, Intel Xeon).", "r²SCAN+rVV10 single point on a slab in our DFT code, with a search for lower electronic states, 2 runs (54 to 63 atoms): 97 to 105 s each on 16 vCPUs (AMD EPYC, Intel Xeon).", "optB88-vdW single point on a slab in our DFT code, with a search for lower electronic states, 2 runs (54 to 63 atoms): 19 to 22 s each on 16 vCPUs (AMD EPYC).", "RPBE single point on a slab in our DFT code, with a search for lower electronic states, 2 runs (54 to 63 atoms): 16 to 60 s each on 16 vCPUs (AMD EPYC, Intel Xeon).", "searches for saddles and their ends with a learned potential, and not DFT (63 atoms): 25 s on one shared H100.", "rev-vdW-DF2 force constants of an adsorbate by finite differences in our DFT code, 2 runs (63 atoms): 247 to 283 s each on 16 vCPUs (AMD EPYC)."]}